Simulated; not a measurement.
{"formula": "La2IrGa2", "space_group": "C2/m", "property": "plasma frequency and Fermi velocity", "method": {"name": "r²SCAN", "program": "The DFT code and BoltzTraP2 26.3.1", "known_error": "In our tests on 28 metals, its plasma frequencies missed the measured ones by 13% in the median and were mostly too high, most of all in the magnets Fe and FeSn, at 1.7 and 2.6 times the measured."}, "notes": ["BoltzTraP2 interpolated the bands from 1713 irreducible k-points. The sums over the Fermi surface are at 300 K, without spin–orbit coupling. The plasma frequency is Drude's, unscreened. All electrons are taken to have one mean free path λ, which isn't calculated. Correlations that make electrons heavier are left out."], "structure": {"cell": {"a": 11.197, "b": 4.333, "c": 10.862, "beta": 114.01}, "sites": [["La", "4i", -0.0041, 0, 0.3366], ["La", "4i", 0.1894, 0, 0.1206], ["Ir", "4i", 0.2879, 0, 0.6738], ["Ga", "4i", 0.3171, 0, 0.4475], ["Ga", "4i", 0.483, 0, 0.1154]], "relaxed_in": "r²SCAN", "starting_structure": "a calculated one from the Alexandria database"}, "values": {"plasma_frequency_eV": 2.92, "rms_fermi_velocity_1e5_m_per_s": 3.11, "resistivity_times_mean_free_path_1e-16_ohm_m2": 19.3, "lowest_plasma_frequency_eV": 2.61, "highest_plasma_frequency_eV": 3.31, "resistivity_times_mean_free_path_along_best_axis_1e-16_ohm_m2": 15.6, "resistivity_times_mean_free_path_along_worst_axis_1e-16_ohm_m2": 22.9}, "ground_state": {"method": "r²SCAN", "program": "dft", "energy_above_hull_meV_per_atom": 48, "magnetic_order": "none"}, "notes_on_the_results": {"notes": ["The plasma frequency is 3.31 eV along b, 2.79 at 11° from a and 2.61 at 11° from the normal to the ab plane, with a root mean square of 2.92. On their own k-mesh, these sums have 0.81 states per eV and atom at the Fermi level.", "The resistivity times λ is 15.6 × 10⁻¹⁶ Ω m² along b, 21.0 at 9° from the normal to the bc plane and 22.9 at 9° from c, with a harmonic mean of 19.3."]}, "run_times": {"this_property": ["r²SCAN single point with band energies, 7 runs (10 atoms, 200 k-points): from 15 s (bands at 112 k-points) to 58 s (bands at 1,713 k-points) on 16 vCPUs (AMD EPYC), summing to 3.6 min.", "BoltzTraP2, band interpolation and Boltzmann transport, 4 runs (10 atoms, 7 bands): from 3 s (112 irreducible k-points) to 14 s (1,713 irreducible k-points) on 4 vCPUs (AMD EPYC), summing to 25 s.", "Together these used 60 vCPU-minutes."]}}